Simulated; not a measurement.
{"formula": "SbAsO3", "space_group": "P2_1/c", "property": "point defect", "of": {"defect": "Se on As's site"}, "method": {"name": "DD-RSH-CAM supercell at one k-point, with the atoms held where r²SCAN+rVV10 left them after a search in PBEsol, and corrected for its size", "program": "VASP 6.6.1, with our DFT code for the band gap and the permittivities, and pydefect 0.10.1 for the correction", "known_error": "Seventeen donors' levels were 0.19 eV from measured ones on average, but the six deeper than 0.1 eV were 0.4 off and the worst 1.7."}, "notes": ["Charges from +1 to −3 were calculated, in a supercell of 80 atoms whose images lie 10.2 Å apart. There, at one mean-value k-point, away from Γ, VASP relaxed 16 defect structures with PBEsol, and then, with r²SCAN+rVV10, the best at each charge that the defect held. A relaxation stops, often at its first step in the second functional, once it is predicted to gain under 4 meV more in the first or 8 meV in the second, and that gain is counted. One that runs out of steps may have up to 50 meV left. The size correction (after Kumagai and Oba) uses a static permittivity of 7.3 to 11.3 by axis.", "Only the nearest neighbours are listed, so longer bonds may be left out.", "In our tests on nine oxides of Zn, Cd or main-group metals, DD-RSH-CAM's gap was always wider than the measured one, by 0.7 eV on average. So this gap may be too wide, and levels may lie nearer one edge or both than is given.", "The remaining notes are on the crystal's structure and ground state.", "The gap in r²SCAN+rVV10 is typically 20 to 30% too narrow, by our tests."], "caution": "Some of these results are doubtful; see the notes after them.", "values": {"host_band_gap_eV": 5.39, "stable_charges": [1, -1, -3], "transition_levels": [{"charges": "+1/-1", "above_valence_band_eV": 3.34, "below_conduction_band_eV": 2.04}, {"charges": "-1/-3", "above_valence_band_eV": 4.2, "below_conduction_band_eV": 1.18}]}, "structure": {"cell": {"a": 4.553, "b": 13, "c": 6.735, "beta": 127.26}, "sites": [["Sb", "4e", 0.1846, 0.1444, 0.1772], ["As", "4e", 0.2801, 0.094, 0.7442], ["O", "4e", 0.0162, 0.5935, 0.6658], ["O", "4e", 0.1369, 0.2102, 0.5687], ["O", "4e", 0.3452, 0.6396, 0.4526]], "relaxed_in": "r²SCAN+rVV10", "starting_structure": "a measured one from the Crystallography Open Database"}, "ground_state": {"method": "r²SCAN+rVV10", "program": "our DFT code", "energy_above_hull_meV_per_atom": 0, "magnetic_order": "none"}, "notes_on_the_results": {"notes": ["VASP then ran DD-RSH-CAM on five of the defect's structures and on the perfect cell, with the atoms held. Those are the states that were stable in r²SCAN or might become so, and the hybrid hasn't tested any other charge. The valence-band top is the perfect cell's highest level, moved by r²SCAN's step from its k-point to the true top, and the gap of 5.4 eV is DD-RSH-CAM's by our DFT code. These values leave out spin–orbit coupling, which narrows the ground state's gap by 0.03 eV. DD-RSH-CAM's share of exact exchange falls from 100% at short range to 23% at long range, which is the inverse of the crystal's electronic permittivity, and is half way between at 0.4 Å.", "As the Fermi level rises through the gap, the defect's charge goes from +1 to −1, then −3. (+1/−1) lies 3.34 eV above the valence-band top and 2.04 eV below the conduction-band bottom. It takes more than one electron at once (negative U), and there the charge 0 lies 0.52 eV higher. (−1/−3) lies 4.20 eV above the valence-band top and 1.18 eV below the conduction-band bottom. It takes more than one electron at once (negative U), and there the charge −2 lies 0.22 eV higher.", "Counting from the valence-band top, the study from r²SCAN+rVV10's energies, in HSE06's gap of 4.5 eV, has (+1/−1) at 2.59 eV; (−1/−3) at 3.38 eV. That puts (+1/−1) 1.91 eV and (−1/−3) 1.12 eV below HSE06's conduction-band bottom.", "At a charge of +1, it has 3 O at 1.72 Å, where As had 3 O at 1.79 Å. At a charge of −1, it has 3 O at 1.84 to 2.07 Å, where As had 3 O at 1.79 Å, and lies 0.7 Å off the site, and 2 O atoms have moved 0.7 Å off their sites. At a charge of −3, it has 1 O at 1.86 Å, where As had 3 O at 1.79 Å (of which 2 O are now 2.76 to 3.06 Å away), and lies 1.0 Å off the site, and 3 O atoms have moved 0.6 to 0.7 Å off their sites.", "At a charge of +1, DD-RSH-CAM leaves a force of 2.1 eV/Å, net of any in the perfect cell, on an atom, so that state might gain up to some tenths of an eV by relaxing."]}, "run_times": {"this_property": ["Our DFT code, r²SCAN DFPT permittivity and Born charges with their ground state (20 atoms, 30 k-points, further k-points of its own for the field's response): 19 s on 16 vCPUs (AMD EPYC).", "Our DFT code, RPA@r²SCAN dielectric matrix at one q-point with its ground state (20 atoms, 4 k-points, 1,324 empty bands, 150 eV screening cutoff): 49 s on 16 vCPUs (AMD EPYC).", "Our DFT code, DD-RSH-CAM single point (20 atoms, 16 k-points): 73 s on 16 vCPUs (AMD EPYC).", "Our DFT code, DD-RSH-CAM's screened stand-in single point with band energies (20 atoms, 16 k-points, bands at 3 k-points): 1.9 min on 16 vCPUs (AMD EPYC).", "Our DFT code, r²SCAN single point (20 atoms, 30 k-points): 13 s on 4 vCPUs (AMD EPYC).", "Our DFT code, r²SCAN single point (20 atoms, 112 k-points): 9 s on 16 vCPUs (AMD EPYC).", "Our DFT code, r²SCAN single point with band energies, 2 runs (20 atoms, 30 k-points): 9 s (bands at 48 k-points) and 10 s (bands at 83 k-points) on 16 vCPUs (AMD EPYC).", "Our DFT code, r²SCAN single point with band energies, 2 runs (20 atoms): 17 s (30 k-points, bands at 20 k-points) and 18 s (72 k-points, bands at 4 k-points) on 4 vCPUs (AMD EPYC).", "Our DFT code, HSE06 single point with band energies (20 atoms, 16 k-points, bands at 3 k-points): 73 s on 16 vCPUs (AMD EPYC).", "Our DFT code, r²SCAN DFPT Γ-point phonons, permittivity and Born charges with their ground state (20 atoms, 30 k-points, further k-points of its own for the field's response): 62 s on 16 vCPUs (AMD EPYC).", "pydefect, finite-size charge corrections, 21 runs: 2 to 3 s each on 4 vCPUs (AMD EPYC), summing to 46 s.", "Its runs, timed or not, include those on the perfect crystal, and the semilocal search for the defect's structures."]}}